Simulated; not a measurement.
{"compound": "Ti(mmp)2(OtBu)2", "formula": "C18H40O6Ti", "g_per_mol": 400.4, "ligands_with_charges_guessed_from_their_bond_lengths": {"mmp": "COCC(C)(C)[O-], bound by 2 O in the start", "OtBu": "CC(C)(C)[O-], bound by 1 O in the start"}, "crystal": "This packing is hypothetical. The start is the measured structure of Hf(mmp)2(OtBu)2 (at 150 K, Williams et al., 2002, doi:10.1039/b109994a; COD 7204314), with its Hf replaced by Ti. A real crystal of the compound, if there is one, may pack or join in another way, which would probably make it less volatile. Some of its sites were disordered, and only one of each was kept. As it's used here, it's in P2_12_12_1 and is made of molecules, with 4 C18H40O6Ti in a primitive cell.", "method": "Plane-wave PAW DFT in VASP 6.6.1, at 520 eV, without spin–orbit coupling. rev-vdW-DF2 relaxed the crystal, with its cell and in its starting symmetry unless a mode at Γ proved clearly unstable, and the free molecule. r²SCAN-D4, r²SCAN+rVV10 and, in all but the dearest crystals, PBE0-D4 are single points on those structures. The compound is taken to stay this crystal and to evaporate whole: melting, other crystal forms, the loss of a ligand and decomposition weren't calculated, so a value doesn't show that it can be sublimed. Each molecule is in a cube that keeps it over 9 Å from its images, with a dipole correction. The crystal's k-mesh is 2×2×1 for its energies, in a primitive cell of 9.8×10.5×21.2 Å, and repeats over at least 10.5 Å for its relaxation. PBE0's exact exchange is cut off at 7 Å in both phases. No larger or smaller molecule was tried in the vapour. Its vibrations weren't calculated, so it has no vapour pressure, and the crystal's stability is untested.", "known_errors": ["In a check against measurements, rev-vdW-DF2 met our marks for enthalpies and temperatures, but missed our mark for changes between like compounds. They're mostly halides, carbonyls, cyclopentadienyls and β-diketonates, with no amide or alkoxide. Some vibrations, single points and gases' shapes were redone after its first scores.", "On 69 measured crystals the enthalpy's mean error was 13% in rev-vdW-DF2, 13% in r²SCAN-D4, 19% in r²SCAN+rVV10 and 11% in PBE0-D4, with biases of +8%, +3%, +17% and +3%. Part of that is the measurements', as two of one compound differ by 13% on average, in the 39 that have several. In rev-vdW-DF2 the change between 92 like pairs was off by 14 kJ/mol (81% of its mean size), with the right sign in 40 of the 53 changes of 10 kJ/mol or more.", "On 29, the kelvins at which a measured pressure is reached were off by 8%, 12%, 8% and 12%, in that order of methods, and the pressures by a mean 1.0, 1.6, 1.0 and 1.7 powers of ten. For the 16 metal-organics, hypothetical packings included, log10 of the calculated pressure over the measured one averaged +1.2, +1.9, +0.1 and +2.4, and 9 M(acac)3's entropies of sublimation were 12 to 20% too high, which r²SCAN+rVV10's high enthalpies offset.", "Hypothetical packings were off by 24% in 25 enthalpies and 15% in 6 temperatures, in rev-vdW-DF2. The worst temperature, ZrBr4's, was off by -44%.", "A second DFT program, our DFT code, repeated 44 early crystals' static energies on the same structures. It differed by a mean 1.5% in r²SCAN+rVV10, but was always lower in rev-vdW-DF2: by 4 to 7% for compounds with carbon, and by up to 18% for halides.", "In small crystals, 680 eV (six tested) or finer grids (five) moved the static energies by 0.6% at most. Another 3 Å on the least vacuum and the mesh's least repeat (eleven) moved them by up to 0.3%, or 2% in SbI3. A larger cell for the vibrations moved six crystals' entropies by up to 1.6%, and their lowest optical modes by up to 7%, but in 39 whose first cell had forces of over 0.04 eV/Å it moved the entropy by up to 6%, and in 17 of those a low mode by 10 to 58%. ", "For a random 30 early molecules of over 35 atoms, a longer search of the gas's shapes, from another seed, gained at most 0.6 kJ/mol (0.3% of the static energy). "], "spin": {"net_unpaired_electrons": "0", "about": "No other spin of the crystal's own molecule was calculated."}, "sublimation": [{"change": "Ti(mmp)2(OtBu)2, crystal → Ti(mmp)2(OtBu)2, gas", "static_energy_kJ_per_mol": {"rev-vdW-DF2": 122.5, "r²SCAN-D4": 106.6, "r²SCAN+rVV10": 125.5, "PBE0-D4": 103.5, "range": "22.0 kJ/mol, 19% of their mean size"}, "enthalpy_at_298_K_kJ_per_mol_guessed_as_2RT_less": {"rev-vdW-DF2": 117.5, "r²SCAN-D4": 101.6, "r²SCAN+rVV10": 120.5, "PBE0-D4": 98.5, "range": "22.0 kJ/mol, 20% of their mean size"}}], "parts_of_the_first_static_energy_kJ_per_mol": {"parting_the_rigid_molecules_in_rev-vdW-DF2": 139.7, "their_relaxing_in_the_gas_in_rev-vdW-DF2": -17.2, "the_D4_term_of_r²SCAN-D4": 80.0, "the_D4_term_of_PBE0-D4": 126.4}, "in_rev-vdW-DF2": {"mean_bonds_Å": {"relaxed_crystal": {"Ti–O": 2.044}, "gas": {"Ti–O": 2.031}}, "crystal": {"density_g_per_cm3": 1.214, "short_contacts_between_molecules_Å": {"H···H": 2.14, "C···H": 2.84, "O···H": 2.63}, "space_group": "P2_12_12_1", "hall_symbol": "P 2ac 2ab", "cell_Å_and_degrees": [9.788, 10.546, 21.216, 90.0, 90.0, 90.0], "fractional_sites": "Ti 0.1171 0.8812 0.1332; O 0.2005 0.9259 0.2073; O 0.2096 0.9765 0.0753; O 0.9502 0.9684 0.1468; O 0.1936 0.7211 0.1122; O 0.9606 0.8230 0.0509; O 0.0090 0.7251 0.1992; C 0.9966 0.7686 0.9911; C 0.9577 0.7610 0.2601; C 0.4085 0.8333 0.2477; C 0.2772 0.9981 0.3079; C 0.4027 0.0565 0.2086; C 0.1617 0.2012 0.0680; C 0.3923 0.1137 0.0406; C 0.1923 0.0653 0.9714; C 0.7267 0.8687 0.1421; C 0.7623 0.0961 0.1104; C 0.2956 0.5232 0.1439; C 0.0576 0.5305 0.0990; C 0.8620 0.9225 0.0449; C 0.1072 0.6244 0.2053; C 0.3213 0.9534 0.2424; C 0.2379 0.0882 0.0396; C 0.8260 0.9637 0.1121; C 0.1635 0.6006 0.1392; H 0.0809 0.7030 0.0004; H 0.0313 0.8429 0.9581; H 0.9078 0.7189 0.9705; H 0.9131 0.6774 0.2837; H 0.8806 0.8347 0.2522; H 0.0416 0.7996 0.2891; H 0.3538 0.7599 0.2745; H 0.5051 0.8535 0.2725; H 0.4323 0.7958 0.2004; H 0.2113 0.0824 0.3045; H 0.3670 0.0219 0.3370; H 0.2195 0.9228 0.3321; H 0.4342 0.0224 0.1619; H 0.4948 0.0813 0.2358; H 0.3405 0.1429 0.2027; H 0.0510 0.1831 0.0689; H 0.1811 0.2877 0.0402; H 0.1961 0.2179 0.1167; H 0.4257 0.1457 0.0874; H 0.4189 0.1879 0.0061; H 0.4482 0.0266 0.0281; H 0.2422 0.9797 0.9525; H 0.2199 0.1464 0.9413; H 0.0809 0.0525 0.9686; H 0.7704 0.7726 0.1414; H 0.6283 0.8679 0.1167; H 0.7059 0.8958 0.1913; H 0.7288 0.1238 0.1580; H 0.6725 0.0989 0.0790; H 0.8377 0.1661 0.0938; H 0.3345 0.5012 0.0965; H 0.3742 0.5776 0.1694; H 0.2782 0.4326 0.1688; H 0.0988 0.5135 0.0515; H 0.9635 0.5870 0.0949; H 0.0319 0.4377 0.1199; H 0.7722 0.8877 0.0184; H 0.9079 0.0026 0.0185; H 0.0573 0.5404 0.2264; H 0.1899 0.6563 0.2371"}, "gas": {"Ti(mmp)2(OtBu)2": {"search": "The learned potential OrbMol-v2 relaxed 40 shaken starts, with any groups turned, and no other isomer tried. DFT relaxed the shape that it has in the crystal's start, and the potential's lowest. The second ended lower, by 5.8 kJ/mol.", "ligand_atoms_at_bonding_distance": "Ti has 6 O", "dipole_D": 2.46, "structure_Å": "Ti -0.021 0.000 -0.006; O -1.432 -0.772 0.875; O -0.818 0.723 -1.490; O 0.743 -1.637 -0.603; O 0.266 1.660 0.879; O 2.016 0.522 -1.072; O 1.210 -0.451 1.954; C 2.279 1.832 -1.585; C 1.229 -1.756 2.544; C -3.644 -1.386 1.532; C -1.821 -3.109 1.316; C -2.748 -2.024 -0.741; C -1.024 3.047 -2.093; C -2.412 1.254 -3.188; C -2.823 1.902 -0.781; C 3.094 -2.213 -0.455; C 1.665 -2.914 -2.414; C 0.086 2.953 2.892; C 2.340 2.332 1.940; C 2.210 -0.496 -2.068; C 0.829 0.563 2.899; C -2.406 -1.815 0.739; C -1.767 1.723 -1.880; C 1.923 -1.826 -1.369; C 0.883 1.888 2.136; H 1.913 2.545 -0.840; H 1.740 1.984 -2.536; H 3.364 1.959 -1.748; H 1.322 -2.474 1.724; H 0.289 -1.939 3.090; H 2.084 -1.839 3.237; H -3.378 -1.219 2.587; H -4.426 -2.161 1.487; H -4.056 -0.449 1.128; H -0.889 -3.364 0.790; H -2.534 -3.940 1.196; H -1.607 -2.992 2.389; H -3.172 -1.109 -1.177; H -3.484 -2.836 -0.851; H -1.840 -2.287 -1.304; H -0.500 3.333 -1.169; H -1.732 3.847 -2.362; H -0.290 2.950 -2.908; H -1.639 1.109 -3.959; H -3.139 1.995 -3.555; H -2.933 0.296 -3.038; H -3.372 0.966 -0.612; H -3.545 2.682 -1.070; H -2.339 2.195 0.162; H 3.281 -1.419 0.284; H 4.013 -2.377 -1.040; H 2.858 -3.146 0.079; H 1.457 -3.869 -1.908; H 2.537 -3.054 -3.074; H 0.791 -2.649 -3.027; H 0.126 3.904 2.340; H -0.966 2.645 2.979; H 0.494 3.120 3.903; H 2.908 1.555 1.408; H 2.826 2.527 2.909; H 2.370 3.261 1.350; H 3.243 -0.441 -2.462; H 1.489 -0.325 -2.891; H 1.520 0.545 3.763; H -0.202 0.353 3.243"}}}, "run_times": ["r²SCAN single point on a molecule, to choose its spin, in VASP (65 atoms): 92 s on 16 vCPUs (AMD EPYC).", "rev-vdW-DF2 relaxation of a crystal and its cell in VASP (260 atoms): 2,374 s on 32 vCPUs (AMD EPYC).", "single points on a crystal, up to r²SCAN+rVV10, in VASP (260 atoms): 992 s on 32 vCPUs (AMD EPYC).", "single points on a crystal, up to PBE0, in VASP (260 atoms): 4,746 s on 32 vCPUs (AMD EPYC).", "rev-vdW-DF2 single point on a molecule in its crystal's shape, in VASP (65 atoms): 372 s on 16 vCPUs (AMD EPYC).", "a search of a molecule's shapes, with the learned potential OrbMol-v2 (65 atoms): 177 s on 8 vCPUs (Intel Xeon).", "rev-vdW-DF2 relaxation of a molecule in VASP, 2 runs (65 atoms): 820 to 2,897 s each on 16 vCPUs (AMD EPYC).", "single points on a molecule, up to r²SCAN+rVV10, in VASP (65 atoms): 541 s on 16 vCPUs (AMD EPYC).", "single points on a molecule, up to PBE0, in VASP (65 atoms): 321 s on 16 vCPUs (Intel Xeon)."]}